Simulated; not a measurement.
{"formula": "TlSnS3", "space_group": "P-1", "property": "band gap", "method": {"name": "HSE06, without phonons or spin–orbit coupling, but for the values that name the coupling", "program": "dft", "known_error": "In our tests on 150 semiconductors to which it gave 1 to 4 eV, HSE06 missed the measured gap by 0.3 eV on average, and was up to about 1 eV too narrow in ionic ones."}, "notes": ["HSE06's band edges were sought on its k-mesh, at points where the ground state's bands lie at or near their edges, and where its own levels pointed to a narrower gap. So a place that symmetry doesn't fix is usually taken from those bands, and is only rough.", "The change that spin–orbit coupling makes to the gap is from HSE06 made self-consistent with it.", "Coordinates of k are in the reciprocal axes of the conventional cell."], "values": {"band_gap_eV": 2.01, "gap_type": "indirect", "valence_top_at": "near k = (0.26, −0.62, 0.1)", "conduction_bottom_at": "near k = (0.01, 0.38, −0.34)", "least_direct_gap_eV": 2.3, "least_direct_gap_at": "near k = (0.02, −0.33, 0.22)", "band_gap_with_spin_orbit_eV": 1.98, "least_direct_gap_with_spin_orbit_eV": 2.27}, "structure": {"cell": {"a": 6.608, "b": 6.258, "c": 7.993, "alpha": 115.37, "beta": 95.74, "gamma": 113.25}, "sites": [["Tl", "2i", 0.101, 0.1679, 0.3563], ["Sn", "2i", 0.3065, 0.613, 0.0809], ["S", "2i", 0.0304, 0.4775, 0.7807], ["S", "2i", 0.3513, 0.231, 0.0454], ["S", "2i", 0.4304, -0.0421, 0.6006]], "relaxed_in": "r²SCAN+rVV10", "starting_structure": "a calculated one, made by putting other elements into a structure from the Materials Project or the Crystallography Open Database and relaxing it with the learned potential PET-OMat"}, "ground_state": {"method": "r²SCAN+rVV10", "program": "dft", "energy_above_hull_meV_per_atom": 30, "band_gap_eV": 1.38, "band_gap_with_spin_orbit_eV": 1.36, "magnetic_order": "none"}, "run_times": {"this_property": ["HSE06 single point with band energies, 2 runs (10 atoms): 11 s (3×3×3 k-mesh, bands at 3 k-points) and 17 s (60 k-points, bands at 11 k-points) on 16 vCPUs (AMD EPYC).", "HSE06+SOC single point with band energies (10 atoms, 3×3×3 k-mesh, bands at 3 k-points): 48 s on 16 vCPUs (AMD EPYC 9R45).", "Together these used 20 vCPU-minutes."]}}